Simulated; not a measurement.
{"title": "A matched pair for the selective deposition of Mo: MoO₂Cl₂, with Hhfac as the inhibitor, on Mo(110) and on Si₃N₄", "precursor": "MoO₂Cl₂ [dichlorodioxomolybdenum]", "inhibitor": "Hhfac [hexafluoroacetylacetone (enol)]", "co-reactant": "H₂ [hydrogen]", "series": ["Selective deposition: MoO₂Cl₂ [dichlorodioxomolybdenum], after each inhibitor, on two surfaces. The first is bare Mo(110), and the second is amorphous Si₃N₄ with 4.3 NH₂ and 4.3 NH per nm²"], "method": "Plane-wave PAW DFT, on periodic slabs. Learned potentials quenched any glass and proposed the poses and paths, and r²SCAN+rVV10 refined the lowest, so it gives the structures, bond lengths and charges. The other functionals' energies are single points on those structures, with hybrids only where the slab has a gap. A lower pose or path may exist, and only a few sorts of first reaction were searched. On a layer those were up to three sorts at what is left of the surface, and one attack on the inhibitor.", "known_errors": "Such calculations failed our test of whether they predict a measured selectivity. A kinetic rule, which we fixed beforehand, turned their energies into a call of growth on one surface, on the other, or with no selectivity. It was right for 22 of 50 published cases (44%), where always saying “no selectivity” is right for 25. Of the 25 selective cases it got 6 and had 3 backwards, and it called 9 of the other 25 selective. Where all the functionals agreed it was right for 19 of 38. On 24 further cases it got 11, as does that same guess. This tests the slabs, the energies and that rule together, and says nothing of any one energy's accuracy. The simpler comparisons of rates that are given here weren't tested themselves, and neither they nor the methods' agreement should be read as a forecast of whether or where a film grows. Each surface is one small, ideal patch, which is taken to stay as it is. A rate is that of the most reactive site that was found, however scarce, so a face with few such sites can seem as reactive as one with many. Steps, grain boundaries, dirt, later reactions, the precursor's decomposition in the gas and the growth of nuclei are left out, so a ratio of first steps' rates isn't a film's selectivity. This method's transition states missed our check against measurements: r²SCAN+rVV10 put 18 of 19, mostly of small molecules on silicon and metals, lower against the gas than experiments do, and was off by 0.38 eV on average (76% of their mean size, or 3.7 decades in a rate at 250 °C), and rev-vdW-DF2 by 0.30 eV (59%). A second check judged r²SCAN+rVV10's mean errors by pass marks that we fixed beforehand. Its measurements are mostly of small molecules, and its desorptions mostly of weakly bound ones, near 200 K. The 55 free-energy barriers to desorption from metals were 22% off, mostly too high, which passes, but is no better than guessing one value for all (rev-vdW-DF2 was 30% off, mostly too low, and misses). Without Au and Ag r²SCAN+rVV10's error is 32%, which would miss. The 31 on bare oxides and graphite were 18% off, which passes (rev-vdW-DF2 was 29% off, and misses). The 20 prefactors of desorption were 1.5 decades off, mostly too high, which only just passes, but is no better than guessing one value for all. The 16 free-energy barriers to a first reaction on metals were 26% off, mostly too low, which misses (rev-vdW-DF2 was 26% off, mostly too low, and misses). The 14 free-energy barriers to a layer's decomposition on metals were 51% off, mostly too high, which misses, and is no better than guessing one value for all (rev-vdW-DF2 was 50% off, and misses). The worst was four times too high, in a perfect layer that left its fragments no free site, and 3 more layers gave no value. The 10 chances that a precursor reacts at a collision were 4.2 decades off, too high in 8, which misses, and is no better than guessing one value for all (rev-vdW-DF2 was 4.0 decades off, too high in 8, and misses). About half of those references are our estimates from the dose that saturates a face, whereas the calculation is for its best site. The 12 chances that H₂ or CH₄ reacts at a collision with a metal were 1.6 decades off, too high in 12, which passes (rev-vdW-DF2 was 1.0 decades off, too high in 10, and passes). The 43 full layers' densities were 27% off, which misses. On metals the outcome was right for 42 of 43 molecules that react on heating, and 18 of 27 that leave whole, which misses. Another 5 of its slowest cases hadn't ended. No rate was checked for a precursor of Mo, Ru or Hf, on a native oxide, or for any precursor on a layer. The Si₃N₄ slab isn't in its lowest form. The values here count from the slab as it was prepared, unless they say otherwise.", "definitions": "Energies are electronic ones, in eV, with no zero-point term. A binding energy, a top and a reaction energy count from the surface and the molecule apart, and are negative where they lie lower. A reaction's top is its highest saddle, or what stands in for one, and its products may lie higher still. Its barrier is that top above the whole molecule's bound state, as it's given. No barrier was searched between that state and the gas or a path's start, so the desorption barrier is taken as the binding's size. A reaction's values are those of the site where its path was followed, and its product may lie lower at another. A table of the fastest reaction's rates takes each method's own fastest at each temperature. But on a layer each reaction's way in from the gas was followed too, and gives the top where it's the harder step. A layer's loss counts from the intact layer, with any co-reactant apart. It's that of one of the better-held molecules, so a weaker one may go sooner, and the last ones later. A method that has no value for it is given r²SCAN+rVV10's in the fates. Those and the uptakes are a freshly dosed layer's, before any co-reactant. A star marks what is bound to the surface, and ·H a molecule or ligand that has taken up a hydrogen.", "rates": {"about": "Rates are by transition-state theory, from each named method's energies on r²SCAN+rVV10's structures, with a value for each temperature. The spread is the range of the methods' logarithms. rev-vdW-DF2 and optB88-vdW are close kin, so their agreement shows little. Gases are ideal, with their translation, rigid rotation, symmetry number and spin. Calculated vibrations are r²SCAN+rVV10's harmonic ones, of the whole molecule and of the surface's light atoms that it engages. A small imaginary one counts as real, and any under 50 cm⁻¹ is raised to that. Vibrations from the clean face are r²SCAN+rVV10's harmonic ones for the same sort of state without the inhibitor, so they leave out any entropy that crowding takes. Estimated vibrations come from a rule of ours, which turns a gas's rigid motions into soft vibrations and is fitted to calculated ones, so their prefactors are only typical ones. On 919 calculated states, most of them outside that fit, it misses the free energy's thermal part by 12% on average (about 13-fold in a rate at 280 °C), and by far more with bulky ligands, so it's shifted to match a like calculated state where there is one. Every site is taken to cover 0.2 nm², to match the calculated one, to ignore its neighbours and to trap each molecule that strikes it while it's empty. Desorption follows from that by detailed balance. “At once” marks a constant over kT/h, about 10¹³ s⁻¹, where this theory fails and no spread is given. A reaction's rate is how fast an unreacted site is converted for good, if that were its only reaction. A product can fall back until its by-product leaves, or until a further step uses it up, which is assumed to take a second. Only the time that a site spends unreacted is counted, unless a reaction's note says otherwise, so a rate can exceed that step's. A reaction with no barrier, whose product lies below the bound molecule, is taken straight from the gas, with no wait as that molecule, so its rate is an upper limit. A layer's group that leaves as a molecule counts as lost only once it's in the gas. An H atom that splits off an arriving molecule on a metal is assumed not to return. The rate includes the wait for a molecule, so it can't exceed the collisions, and methods that all reach that limit may still differ on the barrier. Tunnelling, other conformers and a weakly bound molecule's free gliding are left out, so the spread isn't the whole error. These are single steps on an ideal face, and not rates of growth.", "celsius": [250, 400, 550], "pressures_Pa": {"precursor": 10, "inhibitor": 100, "co-reactant": 100}}, "surfaces": {"Mo(110)": {"is": "bare Mo(110)", "work_function_eV": {"r²SCAN+rVV10": 4.74}}, "Si₃N₄": {"is": "amorphous Si₃N₄ with 4.3 NH₂ and 4.3 NH per nm²", "note": "This is one patch of 1.2 nm² of one glass, whose sites differ from each other and from other patches'. Its top has tetrahedra that share an edge, which may be unusually reactive.", "slab's_band_edges_from_the_vacuum_eV": {"r²SCAN+rVV10": {"highest_filled": -4.53, "lowest_empty": -0.76}, "HSE06-D3(BJ)": {"highest_filled": -5.15, "lowest_empty": -0.75}}}}, "precursor_on_the_clean_surfaces": {"Mo(110)": {"cell": "1.12 nm², 64 atoms before the gas, 3×3 k-points and 540 eV", "doubts": ["Some of these results are doubtful; see the notes after them."], "whole_molecule": {"held_by": "4 bonds between its Mo and the face's Mo, 4 bonds between its O and the face's Mo and 5 bonds between its Cl and the face's Mo", "shortest_distances_Å": {"its Mo to the face's Mo": 2.39, "its O to the face's Mo": 1.91, "its Cl to the face's Mo": 2.51}, "its_most_stretched_bond": "Mo–Cl, by 27%", "bader_charge_of_the_bound_molecule_e": -2.42, "binding_energy_eV": {"r²SCAN+rVV10": -5.06, "rev-vdW-DF2": -4.54, "optB88-vdW": -4.52, "spread": "0.54 eV (11%)"}, "vibrations": "calculated", "desorption": {"log10_prefactor_per_second_at_400_C": 17.6, "log10_rate_constant_per_second": {"r²SCAN+rVV10": [-30.1, -19.5, -12.7], "rev-vdW-DF2": [-25.1, -15.5, -9.5], "optB88-vdW": [-24.9, -15.4, -9.4], "spread": [5.2, 4.1, 3.3]}}}, "fastest_reaction_by_r²SCAN+rVV10_at_400_C": {"equation": "MoO₂Cl₂ → MoO₂Cl* + Cl*", "doubts": ["Some of these results are doubtful; see the notes after them."], "sort": "scission of its Mo–Cl bond", "bader_charge_of_the_gas's_atoms_at_its_end_e": -2.71, "reaction_energy_eV": {"r²SCAN+rVV10": -5.98, "rev-vdW-DF2": -5.35, "optB88-vdW": -5.3, "spread": "0.68 eV (11%)"}, "vibrations": "calculated", "notes_on_the_results": {"doubts": ["No barrier was found on the path to its product, so its rate is an upper limit.", "Its reaction energy is that of a lower form of the product, to which no way was calculated."]}}, "other_reactions": [{"equation": "MoO₂Cl₂ → MoOCl* + O* + Cl*, in which further bonds part too", "doubts": ["Some of these results are doubtful; see the notes after them."], "r²SCAN+rVV10": {"reaction_energy_eV": -6.15}, "notes_on_the_results": {"doubts": ["Another proposed path, which might be lower, came to nothing in DFT.", "One of its bonds parts where no saddle was located, so its saddle is that of another stage.", "Bonds other than its own changed too, and the energies include that."]}}], "notes_on_the_results": {"doubts": ["The bound molecule has a bond far longer than in the gas (Mo–Cl, by 27%), so it's only loosely called whole.", "The single point of the bound molecule has a force of 0.18 eV/Å, where the run that made its structure had 0.02. That run had no spin, and the single point has moments."]}}, "Si₃N₄": "It isn't given here."}, "inhibitor_on_the_clean_surfaces": {"Mo(110)": {"cell": "1.12 nm², 64 atoms before the gas, 3×3 k-points and 570 eV", "whole_molecule": {"held_by": "4 bonds between its C and the face's Mo and 3 bonds between its O and the face's Mo", "shortest_distances_Å": {"its C to the face's Mo": 2.16, "its O to the face's Mo": 2.1}, "its_most_stretched_bond": "O–C, by 14%", "bader_charge_of_the_bound_molecule_e": -1.72, "binding_energy_eV": {"r²SCAN+rVV10": -3.65, "rev-vdW-DF2": -3.14, "optB88-vdW": -3.2, "spread": "0.51 eV (14%)"}, "vibrations": "calculated", "desorption": {"log10_prefactor_per_second_at_400_C": 19.1, "log10_rate_constant_per_second": {"r²SCAN+rVV10": [-15.4, -7.7, -2.8], "rev-vdW-DF2": [-10.5, -3.9, 0.3], "optB88-vdW": [-11.1, -4.3, -0.1], "spread": [4.9, 3.8, 3.1]}}}, "fastest_reaction_by_r²SCAN+rVV10_at_400_C": {"equation": "Hhfac → C₅HF₆O₂* + H*, by C–H scission", "doubts": ["Some of these results are doubtful; see the notes after them."], "sort": "scission of one of its C–H bonds", "lengths_at_its_top_Å": {"C–H, parting": 1.42}, "bader_charge_of_the_gas's_atoms_at_its_end_e": -2.4, "vibrations": "calculated", "log10_prefactor_per_second_at_400_C": 13.6, "notes_on_the_results": {"doubts": ["By r²SCAN+rVV10 at 400 °C its H could return within a second, so its rate holds only if that H is carried off.", "Its reaction energy is that of a lower form of the product, to which no way was calculated."]}}, "other_reactions": [{"equation": "Hhfac → hfac* + H*, by O–H scission", "doubts": ["Some of these results are doubtful; see the notes after them."], "notes_on_the_results": {"doubts": ["Another proposed path, which might be lower, came to nothing in DFT.", "Its reaction energy is that of a lower form of the product, to which no way was calculated."]}}]}, "Si₃N₄": {"cell": "1.16 nm², 105 atoms before the gas, 1×1 k-points and 570 eV", "whole_molecule": {"held_by": "1 hydrogen bond between its O and the face's H", "shortest_distances_Å": {"its O to the face's H": 2.14}, "bader_charge_of_the_bound_molecule_e": -0.13, "binding_energy_eV": {"r²SCAN+rVV10": -0.87, "rev-vdW-DF2": -0.73, "optB88-vdW": -0.96, "HSE06-D3(BJ)": -0.75, "ωB97M-V": -0.87, "spread": "0.23 eV (26%)"}, "vibrations": "calculated", "desorption": {"log10_prefactor_per_second_at_400_C": 17.8, "log10_rate_constant_per_second": {"r²SCAN+rVV10": [10.8, 12.4, "at once"], "rev-vdW-DF2": [12.1, "at once", "at once"], "optB88-vdW": [9.8, 11.7, 12.8], "HSE06-D3(BJ)": [11.9, "at once", "at once"], "ωB97M-V": [10.7, 12.3, "at once"], "spread": [2.3, null, null]}}}, "fastest_reaction_by_r²SCAN+rVV10_at_400_C": {"equation": "NH₂* + Hhfac → hfac* + NH₃", "doubts": ["Some of these results are doubtful; see the notes after them."], "sort": "condensation of its O–H with the face's N–H group", "lengths_at_its_top_Å": {"O–H, parting": 2.39, "H–N, forming": 1.02, "Si–O, forming": 1.72}, "reaction_energy_with_the_by_product_in_the_gas_eV": {"r²SCAN+rVV10": -0.66, "rev-vdW-DF2": -0.57, "optB88-vdW": -0.79, "HSE06-D3(BJ)": -0.64, "ωB97M-V": -0.79, "spread": "0.22 eV (33%)"}, "desorption_barrier_of_the_by_product_eV": {"r²SCAN+rVV10": 0.15, "rev-vdW-DF2": 0.1, "optB88-vdW": 0.13, "HSE06-D3(BJ)": 0.1, "ωB97M-V": 0.08, "spread": "0.07 eV (47%)"}, "vibrations": "calculated", "log10_prefactor_per_second_at_400_C": 12.8, "notes_on_the_results": {"doubts": ["Another proposed path, which might be lower, came to nothing in DFT.", "A path with a saddle 0.13 eV lower was passed over, for its poorer product or its other stages."]}}, "other_reactions": [{"equation": "Hhfac → C₅HO₂F₆* + H*", "notes_on_the_results": {"doubts": ["No barrier was found.", "At 400 °C its product mostly falls back."]}}, {"equation": "Hhfac → hfac* + H*, by O–H scission, opening one of the face's Si–N bonds", "notes_on_the_results": {"doubts": ["At 400 °C its product mostly falls back."]}}]}}, "inhibitor_layers": {"Mo(110)": {"form": "a layer of C₅HO₂F₆ from Hhfac, held by C–Mo, O–Mo and F–Mo bonds (Hhfac → C₅HO₂F₆* + ½ H₂)", "molecules_in_the_cell": 4, "molecules_per_nm2": 2.6, "height_Å": 4.6, "bonds_to_the_face": {"O–Mo": {"for_each_molecule": 4.0, "mean_Å": 2.14}, "C–Mo": {"for_each_molecule": 3.2, "mean_Å": 2.35}, "F–Mo": {"for_each_molecule": 0.5, "mean_Å": 2.43}}, "share_of_the_face_hidden_from_above": 0.97, "widest_opening_from_above_Å": 1.3, "widest_opening_with_one_missing_Å": 3.6, "energy_of_adding_the_first_eV": {"r²SCAN+rVV10": -4.28, "rev-vdW-DF2": -3.86, "optB88-vdW": -3.94, "spread": "0.42 eV (10%)"}, "loss_by_H₂": {"equation": "C₅HF₆O₂* + H₂ → Hhfac + H*", "doubts": ["Some of these results are doubtful; see the notes after them."], "note": "In r²SCAN+rVV10 its top is crossed far faster than this, and the rate is set by the escape of what leaves.", "reaction_energy_with_the_by_product_adsorbed_eV": {"r²SCAN+rVV10": -0.2, "rev-vdW-DF2": -0.03, "optB88-vdW": 0.05, "spread": "0.25 eV (125%)"}, "reaction_energy_with_the_by_product_in_the_gas_eV": {"r²SCAN+rVV10": 3.07, "rev-vdW-DF2": 2.56, "optB88-vdW": 2.83, "spread": "0.51 eV (17%)"}, "vibrations": "calculated", "log10_rate_per_molecule_per_second": {"r²SCAN+rVV10": [-23.0, -13.4, -8.5], "rev-vdW-DF2": [-16.1, -8.9, -5.4], "optB88-vdW": [-18.1, -10.9, -7.0], "spread": [6.9, 4.5, 3.1]}, "notes_on_the_results": {"doubts": ["Its path passes through a minimum at -1.37 eV in r²SCAN+rVV10, and its rate includes the wait there, with another state's vibrations standing in for that minimum's.", "The layer is crowded, in that its weakest molecule gains 1.4 eV less than a lone one in r²SCAN+rVV10. Any one molecule's loss can relieve that, so a fast loss may only thin the layer."]}}}, "Si₃N₄": {"form": "a layer of C₅HO₂F₆ from Hhfac, held by O–Si bonds, in place of some of the face's NH₂ (Hhfac + NH₂* → C₅HO₂F₆* + NH₃)", "molecules_in_the_cell": 2, "molecules_per_nm2": 1.7, "height_Å": 3.5, "bonds_to_the_face": {"O–Si": {"for_each_molecule": 1.0, "mean_Å": 1.7}}, "hydrogen_bonds": {"the face's N–H to its O": {"for_each_molecule": 1.5, "mean_Å": 2.23}}, "share_of_the_face_hidden_from_above": 0.69, "widest_opening_from_above_Å": 2.4, "widest_opening_with_one_missing_Å": 6.9, "face's_protons_left_in_the_cell": {"N–H": 11}, "energy_of_adding_the_first_eV": {"r²SCAN+rVV10": -0.68, "rev-vdW-DF2": -0.58, "optB88-vdW": -0.8, "HSE06-D3(BJ)": -0.65, "ωB97M-V": -0.82, "spread": "0.24 eV (35%)"}, "loss_by_heat": {"equation": "C₅HF₆O₂* + H* → Hhfac", "reaction_energy_with_the_by_product_in_the_gas_eV": {"r²SCAN+rVV10": 4.19, "rev-vdW-DF2": 3.77, "optB88-vdW": 4.16, "HSE06-D3(BJ)": 4.08, "ωB97M-V": 4.38, "spread": "0.61 eV (15%)"}, "vibrations": "calculated", "log10_rate_per_molecule_per_second": {"r²SCAN+rVV10": [-23.1, -15.0, -9.8], "rev-vdW-DF2": [-20.5, -13.0, -8.2], "optB88-vdW": [-21.4, -13.6, -8.7], "HSE06-D3(BJ)": [-23.4, -15.2, -10.0], "ωB97M-V": [-24.4, -16.0, -10.6], "spread": [3.9, 3.0, 2.4]}}, "loss_by_H₂": {"equation": "C₅HF₆O₂* + H₂ → Hhfac + H*", "reaction_energy_with_the_by_product_in_the_gas_eV": {"r²SCAN+rVV10": 1.24, "rev-vdW-DF2": 1.06, "optB88-vdW": 1.41, "HSE06-D3(BJ)": 1.07, "ωB97M-V": 1.39, "spread": "0.35 eV (28%)"}, "vibrations": "calculated", "log10_rate_per_molecule_per_second": {"r²SCAN+rVV10": [-16.3, -12.0, -9.3], "rev-vdW-DF2": [-15.8, -11.6, -9.0], "optB88-vdW": [-16.4, -12.1, -9.4], "HSE06-D3(BJ)": [-17.0, -12.6, -9.8], "ωB97M-V": [-19.2, -14.3, -11.2], "spread": [3.4, 2.7, 2.2]}}}}, "precursor_on_a_full_layer": {"Mo(110)": {"cell": "1.54 nm², with 144 atoms in the slab and its layer, 2×2 k-points and a cutoff of 570 eV", "whole_molecule": {"held_by": "no bond or hydrogen bond, going by distances", "shortest_distances_Å": {"its Mo to an inhibitor's F": 3.31}, "height_of_its_Mo_above_the_undisturbed_layer's_highest_heavy_atom_Å": 1.1, "bader_charge_of_the_bound_molecule_e": 0.01, "binding_energy_eV": {"r²SCAN+rVV10": -0.43, "rev-vdW-DF2": -0.29, "optB88-vdW": -0.45, "spread": "0.16 eV (37%)"}, "vibrations": "estimated", "desorption": {"log10_rate_constant_per_second": {"r²SCAN+rVV10": ["at once", "at once", "at once"], "rev-vdW-DF2": ["at once", "at once", "at once"], "optB88-vdW": ["at once", "at once", "at once"]}}}, "other_reactions": [{"equation": "[C₅HF₆O₂]* + MoO₂Cl₂ → Cl* + [C₅HF₆O₂]MoO₂Cl*, where the inhibitor's group is in square brackets", "r²SCAN+rVV10": {"reaction_energy_eV": 0.4}, "notes_on_the_results": {"doubts": ["It rises to its products, with no saddle.", "At 400 °C its product mostly falls back."]}}], "notes_on_the_results": {"doubts": ["The whole precursor binds more strongly once it has entered between the inhibitors, which is listed as a reaction."]}}, "Si₃N₄": {"cell": "1.16 nm², with 127 atoms in the slab and its layer, 1×1 k-points and a cutoff of 570 eV", "whole_molecule": {"held_by": "no bond or hydrogen bond, going by distances", "shortest_distances_Å": {"its Mo to an inhibitor's F": 3.06}, "height_of_its_Mo_above_the_undisturbed_layer's_highest_heavy_atom_Å": 0.3, "bader_charge_of_the_bound_molecule_e": 0.02, "binding_energy_eV": {"r²SCAN+rVV10": -0.48, "rev-vdW-DF2": -0.33, "optB88-vdW": -0.53, "HSE06-D3(BJ)": -0.45, "spread": "0.20 eV (42%)"}, "vibrations": "estimated", "desorption": {"log10_rate_constant_per_second": {"r²SCAN+rVV10": ["at once", "at once", "at once"], "rev-vdW-DF2": ["at once", "at once", "at once"], "optB88-vdW": [12.7, "at once", "at once"], "HSE06-D3(BJ)": ["at once", "at once", "at once"]}}}, "fastest_reaction_by_r²SCAN+rVV10_at_400_C": {"equation": "N–H* + MoO₂Cl₂ → N–MoO₂Cl* + HCl", "sort": "exchange of its Cl with the face's N–H", "lengths_at_its_top_Å": {"N–H, parting": 1.55, "Mo–Cl, parting": 3.11, "Mo–N, forming": 2.02}, "reaction_energy_with_the_by_product_in_the_gas_eV": {"r²SCAN+rVV10": 0.4, "rev-vdW-DF2": 0.58, "optB88-vdW": 0.39, "HSE06-D3(BJ)": 0.39, "spread": "0.19 eV (47%)"}, "desorption_barrier_of_the_by_product_eV": {"r²SCAN+rVV10": 0.26, "rev-vdW-DF2": 0.15, "optB88-vdW": 0.23, "HSE06-D3(BJ)": 0.18, "spread": "0.11 eV (42%)"}, "vibrations": "calculated and estimated", "log10_prefactor_per_second_at_400_C": 11.4}, "other_reactions": [{"equation": "[C₅HF₆O₂]* + MoO₂Cl₂ → Cl* + [C₅HF₆O₂]MoO₂Cl, where the inhibitor's group is in square brackets", "r²SCAN+rVV10": {"reaction_energy_with_the_by_product_in_the_gas_eV": 0.54}}]}}, "precursor_on_a_layer_with_one_molecule_missing": {"Mo(110)": {"cell": "1.54 nm², with 130 atoms in the slab and its layer, 2×2 k-points and a cutoff of 570 eV", "not_searched": ["No further reaction was searched, since in the learned potential the precursor reacts freely with the face itself."], "whole_molecule": {"held_by": "bonding of its Mo to the face's Mo, bonding of its O to the face's Mo and bonding of its Cl to the face's Mo", "shortest_distances_Å": {"its Mo to the face's Mo": 2.71, "its O to the face's Mo": 2.0}, "height_of_its_Mo_above_the_undisturbed_layer's_highest_heavy_atom_Å": -2.2, "bader_charge_of_the_bound_molecule_e": -1.46, "binding_energy_eV": {"r²SCAN+rVV10": -3.99, "rev-vdW-DF2": -3.32, "optB88-vdW": -3.37, "spread": "0.67 eV (17%)"}, "vibrations": "estimated", "desorption": {"log10_prefactor_per_second_at_400_C": 18.2, "log10_rate_constant_per_second": {"r²SCAN+rVV10": [-19.2, -10.8, -5.6], "rev-vdW-DF2": [-12.7, -5.8, -1.5], "optB88-vdW": [-13.3, -6.2, -1.8], "spread": [6.5, 5.0, 4.1]}}}, "fastest_reaction_by_r²SCAN+rVV10_at_400_C": {"equation": "MoO₂Cl₂ → its products* (Mo–O parted and Mo–Cl parted)", "doubts": ["Some of these results are doubtful; see the notes after them."], "sort": "the reaction of a pose as DFT relaxed it", "reaction_energy_eV": {"r²SCAN+rVV10": -4.51, "rev-vdW-DF2": -3.95, "optB88-vdW": -3.96, "spread": "0.56 eV (12%)"}, "vibrations": "estimated", "notes_on_the_results": {"doubts": ["No barrier was found on the path to its product, so its rate is an upper limit.", "That nothing hinders its way from the gas is the learned potential's finding alone."]}}, "other_reactions": [{"equation": "MoO₂Cl₂ → MoO₂Cl* + Cl*", "r²SCAN+rVV10": {"reaction_energy_eV": -4.1}, "notes_on_the_results": {"doubts": ["At 400 °C its product mostly falls back."]}}]}, "Si₃N₄": {"cell": "1.16 nm², with 116 atoms in the slab and its layer, 1×1 k-points and a cutoff of 570 eV", "whole_molecule": {"held_by": "bonding of its Mo to the face's N, hydrogen bonding of its Cl to the face's H and hydrogen bonding of its O to the face's H", "shortest_distances_Å": {"its O to the face's H": 2.13, "its Cl to the face's H": 2.42, "its Mo to the face's N": 2.27}, "height_of_its_Mo_above_the_undisturbed_layer's_highest_heavy_atom_Å": -2.0, "bader_charge_of_the_bound_molecule_e": -0.21, "binding_energy_eV": {"r²SCAN+rVV10": -1.2, "rev-vdW-DF2": -0.98, "optB88-vdW": -1.22, "HSE06-D3(BJ)": -1.37, "spread": "0.39 eV (33%)"}, "vibrations": "estimated", "desorption": {"log10_prefactor_per_second_at_400_C": 17.3, "log10_rate_constant_per_second": {"r²SCAN+rVV10": [7.1, 9.4, 10.8], "rev-vdW-DF2": [9.2, 11.0, 12.1], "optB88-vdW": [7.0, 9.3, 10.7], "HSE06-D3(BJ)": [5.4, 8.1, 9.7], "spread": [3.8, 2.9, 2.4]}}}, "other_reactions": [{"equation": "[C₅HF₆O₂]* + MoO₂Cl₂ → Cl* + [C₅HF₆O₂]MoO₂Cl, where the inhibitor's group is in square brackets", "r²SCAN+rVV10": {"reaction_energy_with_the_by_product_in_the_gas_eV": 0.48}}]}}, "comparison": {"about": "These are calculated steps on ideal slabs, and no forecast of whether or where a film grows, even where the methods agree. A rule that we built on such steps called 22 of 50 published cases of selective deposition rightly (44%), where always saying “no selectivity” gets 25. What follows comes from the same states as the rates above. The precursor's uptake is how often an empty site gains it for at least a second. Where the bound molecule stays that long, every collision is assumed to count, less any that a calculated saddle before that state turns back. Otherwise it's the collisions times the chance of its likeliest reaction that leaves its central atom there. It has a range where a product can fall back or carry that atom off, or where the whole molecule, if it ignored its neighbours, would fill most sites but leaves within a second, as the further step that uses that state up takes a second or no time. Where r²SCAN+rVV10 has a by-product leave within that second, its calculated exit is the further step, and gives no range. By our own criterion the inhibitor stays where a lone molecule takes the layer's form within 100 s at 100 Pa, and then can't return to the gas within a second. A form that loses an H to a metal, or an acidic one to a bare metallic nitride's N or a metal's adsorbed O (whose hop to the metal is assumed), stays instead unless it's over 0.2 eV uphill in free energy, with that H adsorbed or gone as H₂ at 0.1 Pa, and always where we lack the H's energy. The layer is then taken to be complete, unless heat removes one of its molecules, or takes one over the top of a scission on a metal (other than a β hydrogen's), within a second, which may only thin it, and the precursor then has no rate. Nor has it where a form that wouldn't last crosses such a top, or loses one of two fragments other than H, sooner than it returns to the gas. Otherwise, where no form stays the surface is taken to be clean, though a few molecules may still break there, and where only another form does, whose layer wasn't calculated, the precursor has no rate. A layer is full by our own cut-off on what a further molecule gains, and a missing molecule's site is as it was before the inhibitor came. Further bonds, cross-links and reactions of a molecule's leftover ligands are left out, and only a few sorts of loss were searched. A form that has given off a by-product is assumed not to return, though on a hydroxylated oxide it might, by taking a neighbouring OH's proton.", "the_inhibitor's_fate": {"Mo(110)": {"note": "These leave out its decomposition, which has no calculated rate.", "r²SCAN+rVV10": ["stays unless it decomposes", "stays unless it decomposes", "stays unless it decomposes"], "rev-vdW-DF2": ["stays unless it decomposes", "stays unless it decomposes", "stays unless it decomposes"], "optB88-vdW": ["stays unless it decomposes", "stays unless it decomposes", "stays unless it decomposes"]}, "Si₃N₄": {"r²SCAN+rVV10": ["stays", "stays", "stays"], "rev-vdW-DF2": ["stays", "stays", "stays"], "optB88-vdW": ["stays", "stays", "stays"], "HSE06-D3(BJ)": ["stays", "stays", "stays"], "ωB97M-V": ["stays", "stays", "stays"]}}, "at_400_C": {"the inhibitor": "By r²SCAN+rVV10, on Mo(110) the inhibitor stays unless it decomposes, and on Si₃N₄ it stays. On Mo(110) no rate is given for the layer's loss by heat. On Si₃N₄ one more molecule would still lower the free energy, by about 0.1 eV, so a real layer may be denser, and may block better. The film's own surface is like Mo(110), so in this model further doses of the inhibitor would fare on the film as they do there."}}, "run_times": {"about": "Measured hours of all the calculations that this pair draws on, most of which other records share. A card is a GPU.", "programs": ["dft", "dft", "PET-MAD-S 1.6.0", "dft-python", "simple-dftd3 1.7"], "r²SCAN+rVV10": {"core_hours": 1549.84, "card_hours": 0.4}, "rev-vdW-DF2": {"core_hours": 180.31}, "optB88-vdW": {"core_hours": 196.55}, "HSE06-D3(BJ)": {"core_hours": 0.29, "card_hours": 0.2}, "ωB97M-V": {"core_hours": 0.41, "card_hours": 0.23}, "searches, and other runs": {"core_hours": 482.91, "card_hours": 0.19}}}